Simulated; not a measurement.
{"formula": "Sr2CoTaO6", "space_group": "C2/m", "property": "band gap", "method": {"name": "HSE06, without phonons or spin–orbit coupling, but for the values that name the coupling", "program": "dft", "known_error": "In our tests on eight compounds of Cr, Fe, Co or Ni without moments, HSE06's gap was always wider than the measured one, by 0.5 to 2.3 eV, about as much as it lay above plain r²SCAN's."}, "notes": ["If this gap lies between the filled and the empty d levels of Co, HSE06 may overstate it, since in pyrite it sets such levels over 1 eV farther apart than GW does (Zhang and Jiang, 2021, Front. Chem. 9, 747972)."], "values": {"band_gap_eV": 3.97, "gap_type": "direct", "valence_top_at": "Γ", "conduction_bottom_at": "Γ", "least_direct_gap_eV": 3.97, "band_gap_with_spin_orbit_eV": 3.94}, "structure": {"cell": {"a": 9.52, "b": 5.497, "c": 5.496, "beta": 125.26}, "sites": [["Sr", "4i", 0.25, 0, 0.75], ["Co", "2a", 0, 0, 0], ["Ta", "2d", 0, 0.5, 0.5], ["O", "4i", 0.2464, 0, 0.2436], ["O", "8j", 0.0014, 0.2464, 0.2479]], "relaxed_in": "r²SCAN+U (U = 2.3 eV on Co)", "starting_structure": "a calculated one from the Alexandria database"}, "ground_state": {"method": "r²SCAN+U", "program": "dft", "energy_above_hull_meV_per_atom": 0, "band_gap_eV": 2.59, "band_gap_with_spin_orbit_eV": 2.57, "magnetic_order": "none"}, "notes_on_the_results": {"notes": ["The gap with spin–orbit coupling is HSE06's, less the 0.03 eV that the coupling takes from the gap in r²SCAN on this structure.", "The remaining notes are on the crystal's structure and ground state.", "The crystal's structure is within 0.1 Å of space group Fm-3m.", "The crystal's relaxation began in space group C2 with 40 atoms in the primitive cell, and ended within 0.03 Å of the higher symmetry of space group C2/m."]}, "run_times": {"this_property": ["HSE06 single point with band energies (10 atoms, 75 k-points, bands at 5 k-points): 8 s on 16 vCPUs (AMD EPYC).", "r²SCAN single point, 2 runs: 42 s (10 atoms, 300 k-points) and 59 s (40 atoms, 24 k-points) on 4 vCPUs (Intel Xeon).", "r²SCAN single point (40 atoms, 96 k-points): 17 s on 16 vCPUs (AMD EPYC).", "r²SCAN single point with band energies, 2 runs (10 atoms, 72 k-points): 18 s (bands at 21 k-points) and 38 s (bands at 145 k-points) on 4 vCPUs (Intel Xeon).", "r²SCAN+SOC single point with band energies (10 atoms, 72 k-points, with a search for the band edges over many further k-points): 7 s on 16 vCPUs (AMD EPYC).", "Together these used 19 vCPU-minutes.", "Of these, the runs added for a hybrid functional (methods run: HSE06) used 2.1 vCPU-minutes.", "Of these, the runs added for a study of the band edges with spin–orbit coupling (methods run: r²SCAN, r²SCAN+SOC) used 17 vCPU-minutes.", "A calculation may also rest on runs that weren't added for it."]}}